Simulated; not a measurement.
{"formula": "K3Na2ReO6", "space_group": "C2/m", "property": "relaxed structure and formation energy", "method": {"name": "r²SCAN", "program": "dft", "known_error": "On oxides and halides in our tests, it missed measured formation enthalpies by 0.07 eV per atom and volumes by 1% on average. Its competing phases and elements may have used any of our builds. Put on one zero, their energies agreed within 0.13 meV per atom in nine of ten, but about one magnetic run in fifty ended in another state."}, "notes": ["A learned potential took the relaxation's first steps, and DFT finished it. No distortion of lower symmetry was looked for, except any that an order of spins or orbitals brings, so the crystal may be unstable against one.", "The values with spin–orbit coupling rest on a further run, with no atom moved. All the others leave it out.", "The hull is built from a list of measured and predicted phases of these elements, in the same method. Most of those were relaxed by a learned potential and then loosely by DFT, which in a few left the potential's cell as it was.", "In our tests the cohesive energies of 22 transition metals missed by 0.4 eV per atom on average, and a compound carries its elements' errors in proportion.", "A label such as K1 counts that element's sites, in the structure's order.", "The formation energy is relative to bcc K, bcc Na, hcp Re and O₂ molecules.", "Our list of phases has no other structure of this formula, so none was compared.", "The gap in r²SCAN is typically 20 to 30% too narrow, by our tests."], "values": {"formation_energy_eV_per_atom": -1.862, "energy_above_hull_meV_per_atom": 9, "cohesive_energy_eV_per_atom": 4.3, "band_gap_eV": 2.68, "gap_is_direct": false, "least_direct_gap_eV": 2.77, "density_g_per_cm3": 4.32, "volume_Å3_per_atom": 14.26, "magnetic_order": "none", "formation_energy_with_spin_orbit_eV_per_atom": -1.857, "band_gap_with_spin_orbit_eV": 2.62, "least_direct_gap_with_spin_orbit_eV": 2.7, "dimensions_of_bonding": 3, "is_polar": false, "nearest_neighbours_Å": {"Re–O": 1.9, "Na–O": 2.4, "K–O": 2.57}, "neighbours": {"K1": "6 O (4 at 2.57 and 2 at 2.96 Å)", "K2": "6 O (2 at 2.58, 2 at 2.61 and 2 at 2.89 Å)", "Na": "6 O (2 at 2.40, 2 at 2.41 and 2 at 2.42 Å)", "Re": "6 O at 1.90 Å [ReO₆ octahedron]", "O1": "1 Re at 1.90 Å, 2 Na at 2.42 Å and 3 K (2 at 2.61 and 1 at 2.96 Å)", "O2": "1 Re at 1.90 Å, 2 Na at 2.40 and 2.41 Å and 3 K (1 at 2.57, 1 at 2.58 and 1 at 2.89 Å)"}, "shortest_distances_of_other_pairs_Å": {"K–K": 3.24, "Na–Na": 3.33, "Na–Re": 3.35, "K–Na": 3.46, "K–Re": 3.52}, "lowest_mixture_of_other_formulas": [{"formula": "K5ReO6", "space_group": "C2/m", "share_of_atoms": 0.6, "formation_energy_eV_per_atom": -1.845, "structure_is_by_analogy": true}, {"formula": "Na5ReO6", "space_group": "C2/m", "share_of_atoms": 0.4, "formation_energy_eV_per_atom": -1.912, "structure_is_from": "the Materials Project"}], "energy_above_that_mixture_meV_per_atom": 9}, "structure": {"cell": {"a": 5.822, "b": 10.031, "c": 6.163, "beta": 108.08}, "sites": [["K", "2a", 0, 0, 0], ["K", "4g", 0, 0.3228, 0], ["Na", "4h", 0, 0.1658, 0.5], ["Re", "2d", 0, 0.5, 0.5], ["O", "4i", 0.2977, 0, 0.6888], ["O", "8j", 0.196, 0.3658, 0.6838]], "relaxed_in": "r²SCAN", "before_relaxation": {"source": "a calculated one from the Open Quantum Materials Database", "space_group": "C2/m", "cell": {"a": 5.838, "b": 10.042, "c": 6.151, "beta": 108.33}, "sites": [["K", "2a", 0, 0, 0], ["K", "4g", 0, 0.3225, 0], ["Na", "4h", 0, 0.1658, 0.5], ["Re", "2d", 0, 0.5, 0.5], ["O", "4i", 0.2948, 0, 0.6902], ["O", "8j", 0.1982, 0.3641, 0.6866]]}}, "notes_on_the_results": {"notes": ["Through its 6 O, Na shares edges with 3 Na and 3 Re. Through its 6 O, Re shares edges with 6 Na. That count leaves out K.", "No moments survive from a start with parallel spins.", "The band gap is indirect, from the zone-boundary point k = (0, 1, 0.5) to the zone-boundary point k = (0, 1, 0). The least direct gap lies at the zone-boundary point k = (0.5, 0.5, −0.5). Here k is in the reciprocal axes of the conventional cell."]}, "run_times": {"relaxation_and_ground_state": ["The learned potential PET-MAD, first guess at the structure, which DFT may not use (12 atoms): 16 s on 4 vCPUs (AMD EPYC).", "r²SCAN single point, 3 runs (12 atoms): from 7 s (32 k-points) to 20 s (63 k-points, spin-polarised) on 4 vCPUs, summing to 45 s.", "r²SCAN relaxation (12 atoms, 63 k-points, 5 steps): 21 s on 4 vCPUs (AMD EPYC).", "r²SCAN single point with band energies (12 atoms, 63 k-points, bands at 95 k-points): 6 s on 16 vCPUs (Intel Xeon).", "r²SCAN single point with band energies (12 atoms, 63 k-points, bands at 17 k-points): 17 s on 4 vCPUs (AMD EPYC).", "r²SCAN+SOC single point with band energies (12 atoms, 32 k-points, bands at 9 k-points): 6 s on 16 vCPUs (AMD EPYC).", "Together these used 9.8 vCPU-minutes."]}}